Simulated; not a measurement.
{"formula": "Ag3Au3Zn2", "space_group": "Cmcm", "property": "Bader charges", "method": {"name": "r²SCAN, with Bader's analysis of the density", "program": "our DFT code", "known_error": "In our tests on over 100 crystals, our DFT code's and VASP's mean charges of an element differed by 0.01 e in the median, and by about 0.3 e at most, in perchlorates, where our DFT code's match a calculation with all the electrons."}, "notes": ["Sites are numbered by element in the order of the structure's list, and are given only where an element's atoms differ by 0.05 e or more.", "A Bader charge is not an oxidation state: in a salt it's usually smaller, and in an alloy it also counts how the atoms share the space.", "Our own script averages the atoms' charges, and gives any maximum of the density on a bond between two like atoms of a non-metal or metalloid to those atoms.", "Electrons between the atoms, as in an electride, count as an atom's unless the density has a maximum there.", "The values leave out spin–orbit coupling."], "structure": {"cell": {"a": 4.314, "b": 9.738, "c": 13.305}, "sites": [["Ag", "4c", 0, 0.2316, 0.25], ["Ag", "8f", 0, 0.4251, 0.0932], ["Au", "4c", 0, 0.9378, 0.25], ["Au", "8f", 0, 0.1141, 0.0621], ["Zn", "8f", 0, 0.2575, 0.6135]], "relaxed_in": "r²SCAN", "starting_structure": "a calculated one from the Alexandria database"}, "values": {"mean_charges_e": {"Ag": 0.11, "Au": -0.47, "Zn": 0.53}, "charges_of_unlike_sites_e": {"Ag1": 0.05, "Ag2": 0.14, "Au1": -0.42, "Au2": -0.5}, "mean_basin_volumes_Å3": {"Ag": 17.2, "Au": 20.8, "Zn": 12.8}}, "ground_state": {"method": "r²SCAN", "program": "our DFT code", "energy_above_hull_meV_per_atom": 61, "magnetic_order": "none"}, "run_times": {"this_property": ["Our DFT code, r²SCAN single point with Bader charges (16 atoms, 324 k-points): 47 s on 16 vCPUs (Intel Xeon)."]}}